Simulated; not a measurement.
{"formula": "MgGa2GeO6", "space_group": "C2/c", "property": "phonon spectrum", "method": {"name": "harmonic phonons by finite displacements in r²SCAN", "program": "The DFT code for the forces and phonopy 4.13 for the interpolation, with our own scripts for the force constants and sums", "known_error": "In our tests of r²SCAN on insulators without moments, the highest optical frequency at Γ, without any longitudinal shift, was typically 1.3% from the measured one (91 crystals) and the entropy at 298 K 1.2% (62), with nine in ten within about 6 and 4%, but one soft polar mode was 30% too low."}, "notes": ["The force constants are from frozen waves at 6 distinct wavevectors, on a superlattice that is at least 10 Å across.", "The LO–TO splitting is from Born charges and ε∞ found by perturbation theory with r²SCAN.", "The optical frequencies at Γ are without the shift of the longitudinal modes.", "The sums over the modes are given whether or not the crystal survives to each temperature, and leave out anharmonicity and thermal expansion.", "An instability between the calculated wavevectors could be missed, as could a weak one to a uniform strain.", "The Debye temperature is that of a Debye spectrum with the same mean frequency, and can lie far from the usual one, which rests on the sound waves.", "The dispersion's lines are in the reciprocal axes of the conventional cell, and run from Γ up to the wave that doubles the primitive cell. A point with * is interpolated, which is least sure for the lowest branches, and can make a real mode imaginary. At ζ = 0 the longitudinal modes have their shift for that direction.", "Wavevectors q are in the reciprocal axes of the conventional cell. After ≡ comes the shortest equivalent one.", "The remaining notes are on the crystal's structure and ground state.", "The gap in r²SCAN is typically 20 to 30% too narrow, by our tests."], "structure": {"cell": {"a": 9.076, "b": 10.339, "c": 5.5, "beta": 114.21}, "sites": [["Mg", "4e", 0, 0.0986, 0.25], ["Ga", "8f", 0.1383, 0.4182, 0.1787], ["Ge", "4e", 0, 0.8155, 0.25], ["O", "8f", 0.1076, 0.2434, 0.0726], ["O", "8f", 0.1174, 0.4293, 0.4961], ["O", "8f", 0.1234, 0.0747, 0.6673]], "relaxed_in": "r²SCAN", "starting_structure": "a calculated one from the Alexandria database"}, "values": {"has_imaginary_modes": false, "highest_frequency_cm-1": 869, "optical_frequencies_at_gamma_cm-1": [89, 110, 111, 136, 137, 138, 145, 154, 170, 192, 197, 204, 205, 208, 228, 239, 242, 260, 264, 268, 272, 289, 298, 302, 315, 319, 344, 349, 369, 384, 391, 404, 405, 423, 436, 443, 446, 454, 474, 496, 507, 517, 532, 539, 565, 679, 682, 695, 713, 724, 755, 767, 791, 811, 816, 818, 823], "highest_longitudinal_frequency_at_gamma_cm-1": 869, "frequencies_at_zone_boundary_cm-1": {"q = (1, 0, 0) ≡ (0, 1, 0)": [56, 79, 95, 100, 112, 118, 122, 131, 140, 141, 141, 176, 178, 196, 201, 203, 204, 218, 227, 235, 255, 259, 260, 280, 286, 300, 304, 308, 326, 332, 372, 383, 393, 398, 399, 419, 437, 443, 443, 462, 475, 482, 504, 505, 515, 542, 547, 548, 676, 683, 721, 749, 750, 756, 771, 774, 815, 818, 825, 837], "q = (1/2, 1/2, 0)": [65, 65, 82, 98, 113, 129, 129, 141, 146, 147, 149, 172, 183, 184, 189, 201, 210, 220, 224, 243, 252, 262, 268, 270, 284, 306, 319, 329, 339, 340, 373, 377, 378, 384, 405, 413, 435, 449, 453, 463, 466, 482, 482, 504, 528, 537, 547, 562, 677, 684, 702, 733, 745, 762, 787, 787, 812, 820, 823, 830], "q = (1/2, 1/2, 1/2)": [76, 82, 102, 109, 122, 128, 140, 141, 145, 153, 161, 161, 180, 181, 201, 206, 215, 223, 228, 233, 244, 252, 260, 272, 283, 284, 319, 320, 344, 348, 350, 360, 371, 396, 408, 421, 423, 428, 434, 452, 476, 478, 496, 499, 522, 528, 570, 574, 686, 687, 710, 716, 740, 760, 771, 784, 815, 818, 831, 856], "q = (0, 0, 1/2)": [81, 81, 99, 99, 132, 132, 139, 139, 165, 165, 175, 175, 177, 177, 188, 188, 230, 230, 237, 237, 255, 255, 263, 263, 274, 274, 283, 283, 345, 345, 364, 364, 394, 394, 411, 411, 419, 419, 453, 453, 483, 483, 506, 506, 513, 513, 570, 570, 697, 697, 713, 713, 749, 749, 765, 765, 820, 820, 847, 847], "q = (1, 0, 1/2)": [84, 84, 94, 94, 104, 104, 125, 125, 162, 162, 181, 181, 188, 188, 207, 207, 225, 225, 236, 236, 250, 250, 256, 256, 283, 283, 305, 305, 337, 337, 365, 365, 384, 384, 416, 416, 433, 433, 436, 436, 485, 485, 499, 499, 510, 510, 578, 578, 691, 691, 698, 698, 758, 758, 784, 784, 813, 813, 841, 841]}, "dispersion_cm-1": {"(ζ, 0, 0)": {"ζ = 0": [0, 0, 0, 89, 111, 136, 136, 137, 143, 145, 155, 170, 192, 197, 204, 205, 227, 228, 239, 242, 260, 264, 268, 272, 298, 302, 313, 319, 344, 349, 368, 380, 384, 391, 405, 423, 436, 443, 446, 454, 465, 496, 500, 507, 521, 532, 539, 565, 679, 684, 695, 713, 755, 767, 790, 791, 811, 816, 818, 826], "ζ = 1/2*": [65, 67, 98, 99, 115, 118, 120, 134, 144, 150, 152, 174, 182, 190, 195, 205, 206, 216, 224, 238, 257, 260, 265, 281, 285, 298, 311, 327, 339, 343, 372, 377, 393, 395, 403, 421, 438, 440, 444, 455, 474, 485, 501, 507, 519, 527, 547, 562, 678, 683, 704, 729, 753, 758, 784, 787, 814, 817, 820, 832], "ζ = 1": [56, 79, 95, 100, 112, 118, 122, 131, 140, 141, 141, 176, 178, 196, 201, 203, 204, 218, 227, 235, 255, 259, 260, 280, 286, 300, 304, 308, 326, 332, 372, 383, 393, 398, 399, 419, 437, 443, 443, 462, 475, 482, 504, 505, 515, 542, 547, 548, 676, 683, 721, 749, 750, 756, 771, 774, 815, 818, 825, 837]}, "(0, ζ, 0)": {"ζ = 0": [0, 0, 0, 89, 110, 111, 136, 137, 138, 145, 154, 170, 192, 197, 204, 205, 207, 228, 242, 258, 260, 264, 268, 274, 289, 298, 311, 315, 334, 344, 349, 369, 384, 391, 404, 414, 423, 443, 446, 450, 474, 489, 496, 507, 517, 539, 546, 565, 679, 682, 713, 724, 755, 767, 767, 793, 816, 818, 823, 836], "ζ = 1/2*": [36, 61, 82, 97, 108, 109, 123, 129, 139, 145, 146, 169, 185, 190, 209, 211, 213, 224, 231, 235, 258, 261, 267, 279, 289, 291, 319, 320, 325, 333, 369, 372, 386, 389, 406, 418, 423, 443, 455, 463, 472, 478, 485, 504, 531, 541, 547, 556, 676, 684, 716, 733, 752, 766, 768, 786, 817, 817, 824, 836], "ζ = 1": [56, 79, 95, 100, 112, 118, 122, 131, 140, 141, 141, 176, 178, 196, 201, 203, 204, 218, 227, 235, 255, 259, 260, 280, 286, 300, 304, 308, 326, 332, 372, 383, 393, 398, 399, 419, 437, 443, 443, 462, 475, 482, 504, 505, 515, 542, 547, 548, 676, 683, 721, 749, 750, 756, 771, 774, 815, 818, 825, 837]}, "(0, 0, ζ)": {"ζ = 0": [0, 0, 0, 89, 111, 114, 136, 137, 138, 145, 154, 170, 192, 197, 204, 205, 208, 228, 239, 243, 260, 264, 268, 272, 294, 298, 302, 319, 324, 344, 349, 371, 384, 391, 405, 423, 436, 436, 443, 446, 454, 487, 496, 507, 532, 539, 549, 565, 679, 695, 713, 723, 742, 755, 767, 791, 811, 816, 818, 868], "ζ = 1/4*": [55, 57, 86, 105, 106, 127, 132, 132, 150, 152, 165, 170, 190, 190, 199, 200, 212, 228, 237, 239, 249, 260, 268, 269, 272, 291, 298, 300, 336, 354, 368, 368, 371, 389, 413, 418, 425, 439, 440, 449, 462, 488, 501, 510, 517, 526, 564, 567, 683, 701, 710, 724, 735, 760, 762, 780, 815, 820, 827, 862], "ζ = 1/2": [81, 81, 99, 99, 132, 132, 139, 139, 165, 165, 175, 175, 177, 177, 188, 188, 230, 230, 237, 237, 255, 255, 263, 263, 274, 274, 283, 283, 345, 345, 364, 364, 394, 394, 411, 411, 419, 419, 453, 453, 483, 483, 506, 506, 513, 513, 570, 570, 697, 697, 713, 713, 749, 749, 765, 765, 820, 820, 847, 847]}}, "density_of_states": {"bin_width_cm-1": 50, "percent_of_modes": [0, 5, 10, 9, 10, 9, 6, 7, 9, 6, 5, 3, 0, 3, 4, 6, 6, 1]}, "mean_frequency_cm-1": 391, "mean_frequency_by_element_cm-1": {"Mg": 251, "Ga": 246, "Ge": 297, "O": 478}, "debye_temperature_of_the_mean_frequency_K": 750, "widest_gap_cm-1": 98, "branch_groups": [{"branches": 48, "range_cm-1": [0, 578], "kinetic_energy_percent": {"O": 53, "Ga": 24, "Mg": 12, "Ge": 11}}, {"branches": 8, "range_cm-1": [676, 794], "kinetic_energy_percent": {"O": 89}}, {"branches": 4, "range_cm-1": [811, 869], "kinetic_energy_percent": {"O": 91}}], "zero_point_energy_meV_per_atom": 72.7, "vibrational_free_energy_meV_per_atom": {"50 K": 73, "100 K": 71, "200 K": 63, "298 K": 48, "600 K": -33, "1000 K": -196}, "vibrational_entropy_J_per_K_mol_atoms": {"50 K": 1.0, "100 K": 4.2, "200 K": 11.6, "298 K": 18.1, "600 K": 32.7, "1000 K": 44.7}, "isochoric_heat_capacity_J_per_K_mol_atoms": {"50 K": 2.5, "100 K": 7.2, "200 K": 14.3, "298 K": 18.3, "600 K": 22.8, "1000 K": 24.1}, "isochoric_specific_heat_at_298_K_J_per_g_K": 0.55, "mean_on_site_force_constant_N_per_m": {"Mg": 110, "Ga": 347, "Ge": 588, "O": 261}, "rms_displacement_along_one_axis_at_298_K_Å": {"Mg": 0.104, "Ga": 0.074, "Ge": 0.069, "O": 0.086}, "rms_displacement_along_one_axis_at_0_K_Å": {"Mg": 0.06, "Ga": 0.038, "Ge": 0.036, "O": 0.055}, "rms_displacement_by_axis_at_298_K_Å": {"Mg": {"a": 0.136, "b": 0.091, "c": 0.076}, "Ga": {"a": 0.075, "b": 0.074, "c": 0.073}, "Ge": {"a": 0.07, "b": 0.071, "c": 0.066}, "O": {"a": 0.087, "b": 0.087, "c": 0.084}}}, "ground_state": {"method": "r²SCAN", "program": "dft", "energy_above_hull_meV_per_atom": 126, "magnetic_order": "none"}, "notes_on_the_results": {"notes": ["The zone's boundary is listed only where a wave doubles the cell. The softest mode there has 62% of its kinetic energy on Ga, 25% on O and 12% on Ge."]}, "run_times": {"this_property": ["r²SCAN single point (20 atoms, 96 k-points): 27 s on 4 vCPUs (Intel Xeon).", "r²SCAN single point, 141 runs: from 6 s (20 atoms, 96 k-points) to 77 s (40 atoms, 48 k-points) on 16 vCPUs, summing to 66 min.", "r²SCAN DFPT permittivity and Born charges with their ground state (20 atoms, 75 k-points, further k-points of its own for the field's response): 17 s on 16 vCPUs (AMD EPYC).", "phonopy, phonon spectrum and thermal properties from given force constants (20 atoms): 6 s on 4 vCPUs (AMD EPYC).", "phonopy, phonon density of states from given force constants (20 atoms): 3 s on 4 vCPUs (AMD EPYC).", "phonopy, phonon dispersion from given force constants (20 atoms): 2 s on 4 vCPUs (AMD EPYC).", "Together these used 18 vCPU-hours."]}}